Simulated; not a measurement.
{"formula": "Sc5Rh6Sn", "space_group": "Cmmm", "property": "electric field gradients and quadrupole couplings", "method": {"name": "r²SCAN", "program": "dft", "known_error": "In our tests on 74 crystals, 83 quadrupole couplings of various elements lay typically 10% from the measured ones, and within 25% four times in five, though small ones can be far off."}, "notes": ["The gradients are for atoms at rest. Vzz is the tensor's principal value of largest size. A coupling is the size of eQVzz/h, for the isotope's tabulated quadrupole moment Q (Stone, IAEA, INDC(NDS)-0833, 2021). A site's number counts its element's sites in the structure's order.", "Spin–orbit coupling is left out, which can move the gradients at and beside Sn. In our tests it moved some heavy elements' by next to nothing, and Bi's in Bi₂Se₃ by over half."], "caution": "Some of these results are doubtful; see the notes after them.", "values": {"sites": {"Sc1": {"Vzz_1e21_V_per_m2": -1.58, "asymmetry": 0.79, "Vzz_axis": "along a", "isotope": "45Sc", "quadrupole_coupling_size_MHz": 8.38, "highest_NQR_line_MHz": 1.68}, "Sc2": {"Vzz_1e21_V_per_m2": -0.54, "asymmetry": 0.8, "Vzz_axis": "along b", "isotope": "45Sc", "quadrupole_coupling_size_MHz": 2.88, "highest_NQR_line_MHz": 0.574}, "Sc3": {"Vzz_1e21_V_per_m2": 0.19, "asymmetry": 0.5, "Vzz_axis": "along b", "isotope": "45Sc", "quadrupole_coupling_size_MHz": 1.02, "highest_NQR_line_MHz": 0.212}, "Rh1": {"Vzz_1e21_V_per_m2": 3.21, "asymmetry": 0.87}, "Rh2": {"Vzz_1e21_V_per_m2": -2.32, "asymmetry": 0.61}, "Sn": {"Vzz_1e21_V_per_m2": 1.29, "asymmetry": 0.65}}}, "structure": {"cell": {"a": 4.545, "b": 13.632, "c": 6.388}, "sites": [["Sc", "2a", 0, 0, 0], ["Sc", "4i", 0, 0.3331, 0], ["Sc", "4j", 0, 0.3359, 0.5], ["Rh", "4l", 0, 0.5, 0.2457], ["Rh", "8n", 0, 0.1674, 0.25], ["Sn", "2d", 0, 0, 0.5]], "relaxed_in": "r²SCAN", "starting_structure": "a calculated one from the Alexandria database"}, "ground_state": {"method": "r²SCAN", "program": "dft", "energy_above_hull_meV_per_atom": 11, "magnetic_order": "none"}, "notes_on_the_results": {"notes": ["At Sc3, a coarser mesh of k-points changes the gradient by 9%.", "At Rh1, Rh2 and Sn, a coarser mesh of k-points may change the gradient by up to a quarter, or by 0.04 × 10²¹ V/m² where it is small.", "Where the asymmetry is near 1, Vzz's sign and axis say little."]}, "run_times": {"this_property": ["r²SCAN single point with electric field gradients (12 atoms, 960 k-points): 20 s on 16 vCPUs (AMD EPYC).", "r²SCAN single point with electric field gradients (12 atoms, 432 k-points): 31 s on 4 vCPUs (AMD EPYC).", "Together these used 7.4 vCPU-minutes."]}}